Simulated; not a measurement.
{"formula": "CaTi2Pt2", "space_group": "I4/mmm", "property": "optical response and colour of a metal", "method": {"name": "r²SCAN", "program": "dft", "known_error": "In our tests on 21 metals, its reflectance near 633 nm missed the measured one by 4 percentage points in the median, but by 19 to 28 in copper, TiN and AuAl₂, and in an earlier test by 38 in VN."}, "notes": ["The spectrum is that of independent particles, without local fields or spin–orbit coupling. The free electrons' damping isn't calculated, but taken as 0.1 eV. The transitions between bands are smeared by 0.1 eV, and their lifetimes, which would smooth peaks and dips, are left out.", "A reflectance is a flat surface's at normal incidence, and the colour is that of its mirror reflection in daylight. They and ε are means over polarisations. The film is free-standing and has that mean ε, and the sunlight is AM1.5G. The sphere is far smaller than the wavelength, and a value for a range is a mean over photon energy.", "The lowest plasmon is taken as the first energy at which ε₁ rises through zero with an ε₂ under 2, or under 5 if that zero is sharp. The strongest peak of energy loss can lie far higher. Over 8 eV ε₁ often grazes zero, so the plasmon can be many eV wide, and another zero could have counted. Its energy hasn't been tested against measurement."], "values": {"unscreened_plasma_energy_of_free_electrons_eV": 3.02, "least_unscreened_plasma_energy_over_polarisations_eV": 2.88, "polarisation_of_plasmon_and_onset": "along c", "lowest_plasmon_eV": 10.15, "interband_onset_eV": null, "reflectance_percent": {"450 nm": 42, "550 nm": 47, "633 nm": 46, "650 nm": 46}, "permittivity_at_633_nm": {"ε1": 2.5, "ε2": 15}, "interband_ε2": {"0.5 eV": 54, "0.75 eV": 45, "1 eV": 24, "1.25 eV": 22, "1.5 eV": 14, "2 eV": 15, "3 eV": 8.1, "5 eV": 13}, "colour_CIELAB": {"L*": 74, "a*": -1, "b*": 6, "C*": 6}, "sunlight_absorbed_by_an_opaque_piece_percent": 50, "daylight_through_a_10_nm_film_percent": 32, "width_of_hyperbolic_range_eV": 0.0, "absorption_of_a_small_sphere_in_water_um2_per_um3": {"400 to 700 nm": 19, "700 to 1350 nm": 7.5}, "mean_interband_ε2_from_800_to_2500_nm": 30}, "structure": {"cell": {"a": 4.369, "c": 10.52}, "sites": [["Ca", "2a", 0, 0, 0], ["Ti", "4d", 0, 0.5, 0.25], ["Pt", "4e", 0, 0, 0.3749]], "relaxed_in": "r²SCAN", "starting_structure": "a calculated one from the Alexandria database"}, "ground_state": {"method": "r²SCAN", "program": "dft", "energy_above_hull_meV_per_atom": 7, "magnetic_order": "none"}, "notes_on_the_results": {"notes": ["The free electrons' plasma energy is 3.02 eV (2.9 across c and 3.3 along c). The plasmon is given for light polarised along c, where the crystal conducts best. That polarisation's ε₁ first rises through zero at 1.66 eV, but with an ε₂ of 18 that is too damped to count as a plasmon. The lowest zero that is sharp, or has little loss, is the plasmon at 10.15 eV.", "Up to 8 eV, the mean ε₂ of the transitions between bands has a local peak of 13 at 5.0 eV. For light polarised along c, the ε₂ of the transitions between bands is already over 1 at 0.3 eV, the lowest energy that is looked at, so no onset is given. A clear window, in which it stays under 1 just above the plasmon, is looked for only where the plasmon lies under 5 eV.", "At 633 nm, by axis, ε is 3.7 + 13i across c and 0.05 + 21i along c. Depending on the polarisation, it reflects 42% across c and 54% along c, a contrast of 12 points.", "Between 0.5 and 5 eV, a small sphere of it in water absorbs with its most prominent peak at 2.88 eV, where its cross-section for each volume is 29 μm² per μm³ and ε is −0.09 + 9.0i for the polarisation that absorbs most. By 5 eV that cross-section has risen further, to 40. The sphere's plasmon needs ε₁ near −3.5 and a small ε₂.", "From 1.97 eV to 2.88 eV, ε₁ is negative for one polarisation and positive for another, and that is the widest of several such stretches. But to count as hyperbolic it has to be larger in size than ε₂ in both, and no such range is 0.05 eV wide. Within that stretch it comes nearest at 2.16 eV, where ε is 3.5 + 13i across c and −5.1 + 19i along c."]}, "run_times": {"this_property": ["r²SCAN single point with independent-particle optics (5 atoms, 576 k-points, 91 bands, k·p interpolation between the k-points): 55 s on 4 vCPUs (AMD EPYC)."]}}